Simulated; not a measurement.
{"material": "amorphous Lu₀.₈Ti₀.₂O₁.₆ on Si", "family": "amorphous insulators on silicon, germanium and other cubic channels", "design": {"channel": "Si", "host": "Lu", "guest": "Ti", "share": 0.2, "nitrogen": 0}, "what": "one periodic stack of amorphous Lu₀.₈Ti₀.₂O₁.₆ and Si(001), with two interfaces", "formula": "Lu36Ti9O88Si88", "method": "A stack is periodic, with two abrupt interfaces on Si(001), and has no native oxide, interlayer, hydrogen or fixed charge. The insulator has just enough extra anions to take the electrons of the faces' cut bonds. The insulator was melted and quenched between the faces by the learned potential PET-MAD, with every mass set to 25 u, under restraints that keep the channel whole, its back bonds free of anions, the anions apart and the film unpolarised. Then r²SCAN relaxed it for up to about eight steps at one k-point, with the channel's inner planes held, and lined up the two sides by the potentials at their atoms. The insulator's edges are medians over 6 cells of the glass alone, which PET-MAD quenched and r²SCAN relaxed. They are from PBE0 with 1/ε∞ of exact exchange, in one snapshot of PET-MAD's zero-point and 300 K vibrations. The channel's edges are HSE06's at r²SCAN's lattice, with the valence edge raised as spin–orbit coupling raises r²SCAN's. The code is our DFT code, but for the channel's lattice and spin–orbit shift and the glass's ε∞, which are VASP's.", "check_against_measurements": {"summary": "This method failed its check, against internal photoemission from one group on 12 channels and photoemission from seven groups on silicon. Between channels, a change in the insulator's conduction edge over the channel's valence edge was 0.68 eV off (root mean square), where 0.5 was allowed and predicting no change gives 0.70. A change of insulator was 0.69 eV off for electrons, against 0.64, and 0.87 for holes, against 0.92. Without silica, both were about twice as far off as predicting no change. Against internal photoemission, the conduction edges of insulators other than silica lay 0.5 eV too low on silicon, on average, and 0.5 eV too high on germanium. Barriers for holes were 0.7 eV too high on average, and Al₂O₃'s and HfO₂'s on silicon 0.9 to 2.3 eV too high. Nine of the alloy channels weren't compared, SiGe among them. The channel's gap, which the barrier for electrons subtracts, is unchecked, as are the density, the permittivity and the bonds.", "properties": {}}, "caveats": ["The potential feels no long-range field, and it sets where the ions near the interface end up, and so the interface's dipole. Melting eight pairs again in r²SCAN moved their mean barriers by up to 0.7 eV, and the standard errors leave that out.", "A stack has a gap if r²SCAN gives it over 0.3 eV at its one k-point. The others are averaged in, and the mean is unsound if they are the majority.", "By our own rule, a cell is partly crystallised if its cations' strongest Bragg peak is over half a perfect crystal's. Glassy ones have 0.15 to 0.4 of it, and some lie between.", "The hybrid's gaps of these glasses can miss those of real films by about 2 eV either way. Silica's is 9.9 eV against a measured 8.9 (Afanas'ev and Stesmans, 2000)."], "against_photoemission": "This very pair wasn't compared. In the check's Lu₂O₃ on Si, the insulator's conduction edge over the channel's valence edge is 0.32 eV below one group's measured value, and the barrier for holes is 0.57 eV above what follows from that group's gap of the insulator. This design may miss by another amount.", "this_stack": {"electron_barrier_ev": 1.597, "hole_barrier_ev": 2.857, "r2scan_gap_at_one_k_point_ev": 1.013}, "mean_of_all_stacks": {"electron_barrier_ev": 1.556, "hole_barrier_ev": 2.899, "percent_with_a_gap": 90.0}, "partly_crystallised": false, "strongest_bragg_peak_of_the_cations": 0.397, "mean_atom_of_the_channel_faces": {"bonds_to_insulator_anions": 2.0, "bonds_to_insulator_cations": 0.0, "bonds_along_the_face": 0.0, "share_with_under_four_bonds": 0.0}, "largest_force_left_ev_angstrom": 0.093, "quench_ps": 14.1, "structure_from_learned_potential": {"lattice_angstrom": [[10.88, 0.0, 0.0], [0.0, 10.88, 0.0], [0.0, 0.0, 30.943]], "sites_fractional": [["Si", 0.9986, 0.9802, 0.4434], ["Si", 0.2777, 0.2924, 0.4443], ["Si", 0.9583, 0.4847, 0.4418], ["Si", 0.2765, 0.7561, 0.4371], ["Si", 0.4872, 0.9567, 0.4379], ["Si", 0.7617, 0.2604, 0.4447], ["Si", 0.4997, 0.4863, 0.444], ["Si", 0.7846, 0.7797, 0.4353], ["Si", 0.1222, 0.3829, 0.4011], ["Si", 0.3781, 0.1267, 0.4027], ["Si", 0.1343, 0.8743, 0.3964], ["Si", 0.3888, 0.6194, 0.3953], ["Si", 0.6249, 0.3665, 0.3975], ["Si", 0.8843, 0.1267, 0.4007], ["Si", 0.6321, 0.8732, 0.3911], ["Si", 0.8754, 0.6259, 0.3928], ["Si", 0.0035, 0.2519, 0.3543], ["Si", 0.2532, 0.0063, 0.3536], ["Si", 0.0063, 0.7517, 0.3515], ["Si", 0.2498, 0.5017, 0.3534], ["Si", 0.4987, 0.2456, 0.3534], ["Si", 0.7565, 0.0088, 0.3523], ["Si", 0.5037, 0.7476, 0.35], ["Si", 0.7448, 0.4979, 0.3521], ["Si", 0.125, 0.125, 0.3076], ["Si", 0.375, 0.375, 0.3076], ["Si", 0.125, 0.625, 0.3076], ["Si", 0.375, 0.875, 0.3076], ["Si", 0.625, 0.125, 0.3076], ["Si", 0.875, 0.375, 0.3076], ["Si", 0.625, 0.625, 0.3076], ["Si", 0.875, 0.875, 0.3076], ["Si", 0.0, 0.0, 0.2637], ["Si", 0.25, 0.25, 0.2637], ["Si", 0.0, 0.5, 0.2637], ["Si", 0.25, 0.75, 0.2637], ["Si", 0.5, 0.0, 0.2637], ["Si", 0.75, 0.25, 0.2637], ["Si", 0.5, 0.5, 0.2637], ["Si", 0.75, 0.75, 0.2637], ["Si", 0.125, 0.375, 0.2197], ["Si", 0.375, 0.125, 0.2197], ["Si", 0.125, 0.875, 0.2197], ["Si", 0.375, 0.625, 0.2197], ["Si", 0.625, 0.375, 0.2197], ["Si", 0.875, 0.125, 0.2197], ["Si", 0.625, 0.875, 0.2197], ["Si", 0.875, 0.625, 0.2197], ["Si", 0.0, 0.25, 0.1758], ["Si", 0.25, 0.0, 0.1758], ["Si", 0.0, 0.75, 0.1758], ["Si", 0.25, 0.5, 0.1758], ["Si", 0.5, 0.25, 0.1758], ["Si", 0.75, 0.0, 0.1758], ["Si", 0.5, 0.75, 0.1758], ["Si", 0.75, 0.5, 0.1758], ["Si", 0.125, 0.125, 0.1318], ["Si", 0.375, 0.375, 0.1318], ["Si", 0.125, 0.625, 0.1318], ["Si", 0.375, 0.875, 0.1318], ["Si", 0.625, 0.125, 0.1318], ["Si", 0.875, 0.375, 0.1318], ["Si", 0.625, 0.625, 0.1318], ["Si", 0.875, 0.875, 0.1318], ["Si", 0.9965, 0.0045, 0.0879], ["Si", 0.2513, 0.2483, 0.0894], ["Si", 0.0012, 0.4984, 0.0877], ["Si", 0.2486, 0.7504, 0.0856], ["Si", 0.4985, 0.0002, 0.0878], ["Si", 0.7501, 0.2486, 0.0854], ["Si", 0.4978, 0.4991, 0.0852], ["Si", 0.7509, 0.7475, 0.0892], ["Si", 0.1277, 0.3703, 0.0456], ["Si", 0.3682, 0.1213, 0.0444], ["Si", 0.1246, 0.8853, 0.0442], ["Si", 0.3661, 0.6214, 0.0392], ["Si", 0.6214, 0.3669, 0.0398], ["Si", 0.8722, 0.1217, 0.0402], ["Si", 0.6256, 0.8719, 0.0466], ["Si", 0.8776, 0.6255, 0.0443], ["Si", 0.0246, 0.2301, 0.0005], ["Si", 0.2301, 0.0202, 0.996], ["Si", 0.9804, 0.7825, 0.0027], ["Si", 0.2613, 0.4678, 0.9958], ["Si", 0.4678, 0.2587, 0.9985], ["Si", 0.7598, 0.9717, 0.9988], ["Si", 0.5224, 0.7292, 0.0028], ["Si", 0.7293, 0.5197, 0.001], ["O", 0.9602, 0.5571, 0.4889], ["O", 0.8247, 0.2863, 0.7744], ["Ti", 0.3544, 0.3679, 0.5347], ["Lu", 0.4605, 0.527, 0.7094], ["O", 0.7945, 0.0263, 0.7898], ["O", 0.501, 0.8865, 0.6463], ["O", 0.4506, 0.6598, 0.6569], ["O", 0.1919, 0.4847, 0.56], ["Lu", 0.5037, 0.9983, 0.9293], ["O", 0.9933, 0.5661, 0.89], ["O", 0.8611, 0.5761, 0.8053], ["O", 0.7357, 0.8361, 0.6329], ["Lu", 0.9019, 0.9615, 0.8424], ["O", 0.6088, 0.6329, 0.8703], ["Lu", 0.3695, 0.8217, 0.6973], ["O", 0.0655, 0.0248, 0.487], ["O", 0.5306, 0.3246, 0.8272], ["O", 0.2662, 0.041, 0.8679], ["O", 0.7157, 0.2202, 0.6064], ["O", 0.2647, 1.0, 0.6993], ["O", 0.7425, 0.3661, 0.8725], ["O", 0.2446, 0.2516, 0.657], ["O", 0.222, 0.7589, 0.5643], ["O", 0.8354, 0.1192, 0.8729], ["O", 0.5371, 0.1564, 0.6768], ["Lu", 0.9215, 0.1216, 0.7496], ["O", 0.1874, 0.49, 0.9504], ["Lu", 0.2269, 0.8638, 0.8868], ["O", 0.3407, 0.5548, 0.8209], ["O", 0.8324, 0.5109, 0.5794], ["O", 0.7036, 0.6943, 0.5645], ["Lu", 0.3653, 0.3762, 0.7962], ["O", 0.2035, 0.7582, 0.6469], ["O", 0.2979, 0.9594, 0.9546], ["O", 0.3752, 0.4059, 0.4623], ["O", 0.1789, 0.4877, 0.6474], ["O", 0.9828, 0.7282, 0.5771], ["O", 0.6249, 0.6232, 0.9934], ["Lu", 0.8753, 0.872, 0.6832], ["Lu", 0.104, 0.6351, 0.5278], ["O", 0.391, 0.8463, 0.4549], ["Lu", 0.1714, 0.1832, 0.8331], ["O", 0.7322, 0.7226, 0.4805], ["O", 0.1983, 0.9895, 0.5949], ["Lu", 0.9749, 0.4213, 0.7919], ["O", 0.3084, 0.6654, 0.8989], ["Ti", 0.4665, 0.7062, 0.8987], ["O", 0.2913, 0.3308, 0.8619], ["Lu", 0.8017, 0.5668, 0.7079], ["O", 0.7572, 0.7679, 0.7347], ["Lu", 0.3211, 0.6154, 0.603], ["Ti", 0.9682, 0.6737, 0.844], ["O", 0.6795, 0.0037, 0.9574], ["Lu", 0.7626, 0.5492, 0.5122], ["O", 0.4587, 0.9389, 0.7425], ["Lu", 0.6917, 0.6931, 0.803], ["O", 0.2086, 0.6835, 0.4752], ["O", 0.9715, 0.3146, 0.9608], ["Ti", 0.8354, 0.6672, 0.6046], ["Lu", 0.5698, 0.1095, 0.5278], ["O", 0.3693, 0.0216, 0.5237], ["O", 0.998, 0.9371, 0.6324], ["Lu", 0.1988, 0.097, 0.5303], ["O", 0.5788, 0.9676, 0.4792], ["Lu", 0.9001, 0.2793, 0.8969], ["Ti", 0.2872, 0.6725, 0.7811], ["Lu", 0.1094, 0.631, 0.6936], ["O", 0.7895, 0.0649, 0.688], ["Lu", 0.6886, 0.1953, 0.8227], ["O", 0.4689, 0.7385, 0.5759], ["O", 0.8457, 0.3876, 0.4581], ["Lu", 0.4076, 0.1227, 0.7273], ["Lu", 0.6319, 0.3016, 0.7206], ["O", 0.4988, 0.7787, 0.9534], ["Lu", 0.1724, 0.9474, 0.7636], ["O", 0.7065, 0.2053, 0.488], ["O", 0.5358, 0.0965, 0.8684], ["O", 0.4765, 0.1059, 0.5961], ["O", 0.0462, 0.7181, 0.9624], ["O", 0.0195, 0.9657, 0.7192], ["O", 0.0505, 0.8253, 0.86], ["Lu", 0.8728, 0.2239, 0.6486], ["O", 0.2818, 0.8262, 0.8123], ["O", 0.5356, 0.3985, 0.6617], ["Lu", 0.6536, 0.9476, 0.7506], ["O", 0.6372, 0.5032, 0.7403], ["O", 0.5744, 0.5314, 0.4868], ["Lu", 0.1623, 0.3604, 0.7113], ["O", 0.1253, 0.1265, 0.9825], ["O", 0.2605, 0.5309, 0.732], ["O", 0.1052, 0.601, 0.8152], ["O", 0.5975, 0.8623, 0.807], ["O", 0.4425, 0.8583, 0.8799], ["O", 0.0223, 0.2145, 0.6967], ["Lu", 0.3907, 0.9325, 0.5835], ["Lu", 0.4336, 0.9733, 0.8202], ["Ti", 0.5865, 0.7455, 0.6235], ["O", 0.49, 0.1878, 0.953], ["O", 0.7828, 0.5011, 0.9504], ["O", 0.609, 0.9418, 0.5648], ["O", 0.7838, 0.3772, 0.6744], ["Lu", 0.4613, 0.2763, 0.8882], ["O", 0.035, 0.3301, 0.8544], ["Lu", 0.1981, 0.5077, 0.8718], ["O", 0.9962, 0.4904, 0.7245], ["Ti", 0.1103, 0.8333, 0.6042], ["O", 0.3004, 0.1029, 0.7854], ["O", 0.1923, 0.7639, 0.7362], ["Ti", 0.161, 0.3587, 0.6061], ["Lu", 0.6367, 0.0395, 0.631], ["O", 0.2698, 0.2579, 0.5739], ["O", 0.4227, 0.4479, 0.5841], ["O", 0.3676, 0.3662, 0.9863], ["O", 0.8707, 0.8745, 0.9862], ["Lu", 0.6772, 0.4179, 0.6171], ["O", 0.6948, 0.6071, 0.6444], ["O", 0.4221, 0.3299, 0.7327], ["Lu", 0.9948, 0.5341, 0.9558], ["O", 0.9274, 0.6802, 0.6628], ["O", 0.5862, 0.1412, 0.7647], ["O", 0.5321, 0.4438, 0.9197], ["Lu", 0.1259, 0.0717, 0.6616], ["O", 0.8898, 0.8771, 0.4521], ["Ti", 0.6703, 0.4931, 0.8998], ["Lu", 0.425, 0.263, 0.6289], ["O", 0.4291, 0.6922, 0.7504], ["O", 0.2303, 0.262, 0.493], ["O", 0.0256, 0.2711, 0.6062], ["O", 0.0421, 0.0568, 0.8026], ["O", 0.8284, 0.7796, 0.8416], ["O", 0.1613, 0.3224, 0.7783], ["Lu", 0.587, 0.8004, 0.5207], ["O", 0.4833, 0.2836, 0.5278]]}, "structure_after_r2scan": {"lattice_angstrom": [[10.88, 0.0, 0.0], [0.0, 10.88, 0.0], [0.0, 0.0, 30.943]], "sites_fractional": [["Si", 0.9957, 0.984, 0.442], ["Si", 0.2751, 0.2964, 0.4434], ["Si", 0.9551, 0.4892, 0.4412], ["Si", 0.2746, 0.7602, 0.4363], ["Si", 0.4838, 0.963, 0.4371], ["Si", 0.7569, 0.2664, 0.4438], ["Si", 0.4982, 0.4886, 0.4423], ["Si", 0.7807, 0.7845, 0.435], ["Si", 0.1198, 0.3857, 0.4007], ["Si", 0.3756, 0.1308, 0.4024], ["Si", 0.1314, 0.8767, 0.3961], ["Si", 0.3873, 0.6233, 0.3952], ["Si", 0.6228, 0.3694, 0.3962], ["Si", 0.8812, 0.1308, 0.401], ["Si", 0.6289, 0.8776, 0.391], ["Si", 0.8719, 0.6295, 0.3926], ["Si", 0.0025, 0.2525, 0.354], ["Si", 0.2526, 0.0065, 0.3533], ["Si", 0.0057, 0.7524, 0.3512], ["Si", 0.2502, 0.5028, 0.3531], ["Si", 0.498, 0.2463, 0.3526], ["Si", 0.7568, 0.0098, 0.3521], ["Si", 0.5041, 0.7489, 0.3497], ["Si", 0.7451, 0.4989, 0.3514], ["Si", 0.125, 0.125, 0.3076], ["Si", 0.375, 0.375, 0.3076], ["Si", 0.125, 0.625, 0.3076], ["Si", 0.375, 0.875, 0.3076], ["Si", 0.625, 0.125, 0.3076], ["Si", 0.875, 0.375, 0.3076], ["Si", 0.625, 0.625, 0.3076], ["Si", 0.875, 0.875, 0.3076], ["Si", 0.0, 0.0, 0.2637], ["Si", 0.25, 0.25, 0.2637], ["Si", 0.0, 0.5, 0.2637], ["Si", 0.25, 0.75, 0.2637], ["Si", 0.5, 0.0, 0.2637], ["Si", 0.75, 0.25, 0.2637], ["Si", 0.5, 0.5, 0.2637], ["Si", 0.75, 0.75, 0.2637], ["Si", 0.125, 0.375, 0.2197], ["Si", 0.375, 0.125, 0.2197], ["Si", 0.125, 0.875, 0.2197], ["Si", 0.375, 0.625, 0.2197], ["Si", 0.625, 0.375, 0.2197], ["Si", 0.875, 0.125, 0.2197], ["Si", 0.625, 0.875, 0.2197], ["Si", 0.875, 0.625, 0.2197], ["Si", 0.0, 0.25, 0.1758], ["Si", 0.25, 0.0, 0.1758], ["Si", 0.0, 0.75, 0.1758], ["Si", 0.25, 0.5, 0.1758], ["Si", 0.5, 0.25, 0.1758], ["Si", 0.75, 0.0, 0.1758], ["Si", 0.5, 0.75, 0.1758], ["Si", 0.75, 0.5, 0.1758], ["Si", 0.125, 0.125, 0.1318], ["Si", 0.375, 0.375, 0.1318], ["Si", 0.125, 0.625, 0.1318], ["Si", 0.375, 0.875, 0.1318], ["Si", 0.625, 0.125, 0.1318], ["Si", 0.875, 0.375, 0.1318], ["Si", 0.625, 0.625, 0.1318], ["Si", 0.875, 0.875, 0.1318], ["Si", 0.9967, 0.0045, 0.0879], ["Si", 0.2515, 0.2483, 0.0897], ["Si", 0.0, 0.4992, 0.0875], ["Si", 0.2496, 0.7496, 0.0857], ["Si", 0.4993, 0.9989, 0.0877], ["Si", 0.7495, 0.2491, 0.0854], ["Si", 0.4975, 0.4995, 0.0853], ["Si", 0.7502, 0.7473, 0.0891], ["Si", 0.1271, 0.3708, 0.0459], ["Si", 0.368, 0.1203, 0.0447], ["Si", 0.1246, 0.8837, 0.0446], ["Si", 0.3672, 0.6207, 0.0385], ["Si", 0.6191, 0.3671, 0.0398], ["Si", 0.8718, 0.1225, 0.0401], ["Si", 0.626, 0.8706, 0.0459], ["Si", 0.8748, 0.6246, 0.0434], ["Si", 0.0258, 0.23, 0.001], ["Si", 0.2285, 0.0203, 0.9968], ["Si", 0.9804, 0.7828, 0.0028], ["Si", 0.2597, 0.4678, 0.9957], ["Si", 0.4645, 0.2594, 0.9989], ["Si", 0.7612, 0.9713, 0.9988], ["Si", 0.5252, 0.7264, 0.0019], ["Si", 0.7261, 0.517, 0.9999], ["O", 0.9568, 0.5639, 0.4881], ["O", 0.8144, 0.2936, 0.7736], ["Ti", 0.3441, 0.3766, 0.5347], ["Lu", 0.4549, 0.5347, 0.71], ["O", 0.787, 0.0334, 0.7926], ["O", 0.4893, 0.8972, 0.6457], ["O", 0.4447, 0.6701, 0.6573], ["O", 0.1782, 0.4988, 0.5601], ["Lu", 0.5047, 0.9996, 0.9305], ["O", 0.9868, 0.5696, 0.8913], ["O", 0.8555, 0.5834, 0.8057], ["O", 0.7226, 0.8512, 0.6358], ["Lu", 0.894, 0.9679, 0.8453], ["O", 0.6002, 0.6361, 0.8717], ["Lu", 0.3651, 0.8316, 0.6983], ["O", 0.0621, 0.0282, 0.486], ["O", 0.5157, 0.3239, 0.8286], ["O", 0.2619, 0.0518, 0.8695], ["O", 0.7121, 0.2275, 0.6082], ["O", 0.26, 0.0093, 0.7009], ["O", 0.7344, 0.3763, 0.8691], ["O", 0.237, 0.2619, 0.6579], ["O", 0.2157, 0.7738, 0.5646], ["O", 0.8277, 0.1295, 0.8746], ["O", 0.5307, 0.1709, 0.6773], ["Lu", 0.9138, 0.1267, 0.7515], ["O", 0.1859, 0.4933, 0.9503], ["Lu", 0.2224, 0.8728, 0.8884], ["O", 0.3351, 0.5641, 0.822], ["O", 0.8246, 0.5205, 0.5786], ["O", 0.7009, 0.7094, 0.5657], ["Lu", 0.3541, 0.3848, 0.7972], ["O", 0.1956, 0.7699, 0.6471], ["O", 0.2952, 0.9614, 0.9547], ["O", 0.3746, 0.4078, 0.4606], ["O", 0.1763, 0.5017, 0.648], ["O", 0.9758, 0.7406, 0.5777], ["O", 0.6252, 0.6215, 0.9864], ["Lu", 0.8697, 0.8814, 0.6838], ["Lu", 0.0972, 0.65, 0.5272], ["O", 0.3874, 0.8532, 0.4535], ["Lu", 0.1622, 0.19, 0.8344], ["O", 0.7279, 0.7297, 0.4807], ["O", 0.1907, 0.0029, 0.5954], ["Lu", 0.9642, 0.4262, 0.7932], ["O", 0.3021, 0.6738, 0.8998], ["Ti", 0.4606, 0.7137, 0.8991], ["O", 0.2778, 0.3397, 0.8627], ["Lu", 0.7986, 0.5784, 0.7089], ["O", 0.7563, 0.7764, 0.7352], ["Lu", 0.3133, 0.6287, 0.6037], ["Ti", 0.9628, 0.6796, 0.8456], ["O", 0.682, 0.004, 0.9569], ["Lu", 0.7593, 0.555, 0.5103], ["O", 0.4565, 0.9479, 0.7425], ["Lu", 0.6857, 0.6971, 0.8043], ["O", 0.2094, 0.6892, 0.4755], ["O", 0.9757, 0.3153, 0.961], ["Ti", 0.8285, 0.6737, 0.6043], ["Lu", 0.5595, 0.1201, 0.5274], ["O", 0.3633, 0.0325, 0.5236], ["O", 0.9909, 0.9512, 0.6328], ["Lu", 0.1907, 0.1055, 0.5298], ["O", 0.5737, 0.977, 0.4787], ["Lu", 0.8881, 0.2915, 0.8989], ["Ti", 0.2827, 0.6805, 0.7817], ["Lu", 0.1051, 0.6412, 0.6944], ["O", 0.7825, 0.0723, 0.6908], ["Lu", 0.6802, 0.2011, 0.8251], ["O", 0.4641, 0.7488, 0.576], ["O", 0.842, 0.393, 0.4577], ["Lu", 0.4041, 0.1332, 0.7286], ["Lu", 0.6301, 0.3105, 0.7235], ["O", 0.495, 0.7848, 0.9538], ["Lu", 0.1668, 0.9553, 0.765], ["O", 0.6965, 0.2147, 0.487], ["O", 0.5336, 0.0987, 0.8691], ["O", 0.4677, 0.1166, 0.5967], ["O", 0.0476, 0.7198, 0.9624], ["O", 0.0135, 0.9727, 0.7203], ["O", 0.0448, 0.8312, 0.862], ["Lu", 0.8679, 0.231, 0.6507], ["O", 0.2758, 0.8352, 0.8131], ["O", 0.5291, 0.4113, 0.661], ["Lu", 0.6506, 0.9534, 0.7521], ["O", 0.633, 0.5149, 0.7406], ["O", 0.5743, 0.532, 0.4851], ["Lu", 0.1512, 0.3696, 0.7118], ["O", 0.1252, 0.1265, 0.9824], ["O", 0.2551, 0.538, 0.7333], ["O", 0.0983, 0.6076, 0.8168], ["O", 0.5909, 0.8654, 0.8076], ["O", 0.437, 0.8651, 0.8802], ["O", 0.016, 0.22, 0.6985], ["Lu", 0.3815, 0.9421, 0.5836], ["Lu", 0.4293, 0.9801, 0.821], ["Ti", 0.5801, 0.7562, 0.6243], ["O", 0.4887, 0.1873, 0.9536], ["O", 0.7817, 0.4864, 0.95], ["O", 0.6039, 0.9558, 0.5648], ["O", 0.7797, 0.3862, 0.6759], ["Lu", 0.4452, 0.2732, 0.8891], ["O", 0.0206, 0.3318, 0.8538], ["Lu", 0.1924, 0.5182, 0.8737], ["O", 0.9903, 0.4991, 0.7249], ["Ti", 0.1016, 0.8453, 0.6046], ["O", 0.2941, 0.11, 0.7865], ["O", 0.1881, 0.7724, 0.7369], ["Ti", 0.1537, 0.3746, 0.6063], ["Lu", 0.6281, 0.05, 0.632], ["O", 0.2565, 0.2678, 0.5734], ["O", 0.4036, 0.4583, 0.5849], ["O", 0.3633, 0.3641, 0.9845], ["O", 0.8728, 0.8759, 0.9852], ["Lu", 0.6759, 0.4243, 0.6189], ["O", 0.6921, 0.6181, 0.6446], ["O", 0.4229, 0.3407, 0.7346], ["Lu", 0.9928, 0.5362, 0.9571], ["O", 0.9224, 0.6905, 0.6635], ["O", 0.5817, 0.1478, 0.7658], ["O", 0.526, 0.4363, 0.9192], ["Lu", 0.1229, 0.0805, 0.6627], ["O", 0.8871, 0.8805, 0.4515], ["Ti", 0.6618, 0.4945, 0.9005], ["Lu", 0.4163, 0.275, 0.6291], ["O", 0.4234, 0.7007, 0.7508], ["O", 0.2262, 0.2689, 0.4923], ["O", 0.0155, 0.2929, 0.6091], ["O", 0.0344, 0.0605, 0.8045], ["O", 0.8218, 0.7854, 0.8425], ["O", 0.1532, 0.3277, 0.7784], ["Lu", 0.5848, 0.8127, 0.5213], ["O", 0.4771, 0.2972, 0.531]]}, "definitions": "The barrier for holes is the channel's valence edge less the insulator's, and that for electrons is the insulator's conduction edge less the channel's. By our own rule, the glass's valence edge passes over one filled level for every 20 anions, which in oxides usually puts it 0.2 to 0.7 eV under the highest, and with nitrogen can put it further. Its conduction edge passes over up to as many empty levels that are spread over fewer than ten atoms.", "run_times": ["r²SCAN and HSE06 on the channel's crystal in our DFT code (8 atoms): 26 s on 16 vCPUs (Intel Xeon).", "melt, quench and vibrations of the glass with PET-MAD, 6 runs (104 atoms): 2,195 to 2,573 s each on 4 vCPUs (AMD EPYC).", "r²SCAN relaxation of the glass in our DFT code, 6 runs (104 atoms): 209 to 984 s each on 16 vCPUs (AMD EPYC, Intel Xeon).", "levels of the glass in our DFT code, once with HSE06 and twice with dielectric-dependent PBE0, 6 runs (104 atoms): 580 to 1,068 s each on 16 vCPUs (AMD EPYC, Intel Xeon).", "melt and quench of the insulator on the channel with PET-MAD, 10 runs (221 atoms): 484 to 1,333 s each on 16 vCPUs (AMD EPYC, Intel Xeon).", "r²SCAN relaxation of the stack in our DFT code, 10 runs (221 atoms): 164 to 284 s each on 16 vCPUs (AMD EPYC)."]}